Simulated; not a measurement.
{"formula": "Sr3V(BO3)3", "space_group": "R-3", "property": "lattice thermal conductivity", "of": {"temperature_K": 600}, "method": {"name": "the phonons' Boltzmann equation with three-phonon, four-phonon and isotope scattering but none by spins, and wave-like tunnelling between branches, on forces from r²SCAN+U", "program": "The DFT code, phono3py 4.13 and FourPhonon 1.3, with our own scripts for the force constants", "known_error": "In our test of r²SCAN near 300 K on 7 crystals with such strongly damped phonons, it was typically a factor of 1.4 from the measured value, and mostly too low. None of those was a metal or a magnet, or held hydrogen."}, "notes": ["The crystal is taken as perfectly ordered, and any mixing of its elements on one kind of site, as in a solid solution, would usually lower the conductivity, and greatly if their masses differ widely.", "The conductivity is a mean over directions, for the perfect lattice as it is at 0 K, whether or not that survives to this temperature.", "The force constants were fitted to the forces in 48 randomly displaced supercells, with Born charges found by perturbation theory with PBEsol+U, on the crystal as relaxed in that, with a U of 2.4 eV on V.", "The forces are those of the ferromagnetic state that was calculated, at 0 K. Heat that the spins carry is left out, and so is their scattering of phonons. That scattering would lower the lattice's part, above all where the spins are disordered. In our test at 300 K, MnF₂, MnO and MnTe, and NiO and Fe₂O₃ with a U, came out at 0.7 to 1.4 times their measured conductivities, but Cr₂O₃ at 3.4 times.", "The strongest bonds set the cubic forces' share, which says little of a loosely held atom.", "The carriers' medians are weighted by the heat that each mode carries, and that of the free path needn't be the product of the other two. These medians follow whichever modes still carry the heat, so more scattering can raise them.", "Branches are counted from the lowest at each wavevector.", "The phonons' mesh has 135 wavevectors, and a listed mode's share of the heat is that of all its equivalent wavevectors together. The modes nearest Γ also stand for the longer waves that the mesh misses, so their shares, and those of the lowest frequencies, depend on the mesh.", "Tunnelling between branches is in the conductivity, and is left out of the shares of the heat and of the medians.", "An element's sites are numbered in the order in which the structure lists them.", "The heat capacity and the diffusivity too are the vibrations' alone.", "Wavevectors q are in the reciprocal axes of the conventional cell.", "The remaining notes are on the crystal's structure and ground state.", "In our tests on oxides, the gap in r²SCAN with a U missed measured ones by 0.5 eV on average, and was about as often too wide as too narrow.", "r²SCAN+U can choose the wrong magnetic order, or give one to a crystal that really has none."], "caution": "Some of these results are doubtful; see the notes after them.", "values": {"conductivity_W_per_m_K": 1.5, "conductivity_by_axis_W_per_m_K": {"a": 1.3, "b": 1.3, "c": 1.9}, "isotopically_pure_conductivity_W_per_m_K": 1.5, "conductivity_in_100_nm_grains_W_per_m_K": 1.4, "conductivity_by_axis_within_one_100_nm_grain_W_per_m_K": {"a": 1.2, "b": 1.2, "c": 1.8}, "frequency_below_which_heat_is_carried_in_100_nm_grains_cm-1": {"50%": 61, "90%": 221}, "percent_of_heat_by_the_lowest_three_branches_in_100_nm_grains": 75, "lattice_thermal_diffusivity_mm2_per_s": 0.48, "isochoric_heat_capacity_MJ_per_m3_K": 3.04, "heat_carriers": {"median_free_path_nm": 8.9, "median_speed_km_per_s": 3.3, "median_lifetime_ps": 2.4, "percent_of_heat_capacity_that_carries_half_the_heat": 0.48}, "frequency_below_which_heat_is_carried_cm-1": {"50%": 61, "90%": 204}, "percent_of_heat_by_frequency_cm-1": {"0 to 50": 33, "50 to 100": 47, "100 to 150": 6, "150 to 200": 3, "200 to 250": 3, "250 to 300": 1, "300 to 350": 1, "over 350": 5}, "percent_of_heat_by_branch": {"1": 25, "2": 29, "3": 24, "4": 2, "5": 1, "6": 1, "7 to 96": 19}, "modes_that_carry_the_most_heat": [{"branch": 3, "at": "q = (1/3, 0, 0)", "equivalent_wavevectors": 6, "frequency_cm-1": 61, "speed_km_per_s": 5.3, "lifetime_ps": 2.7, "percent_of_heat": 9.0}, {"branch": 3, "at": "q = (0, 0, 1/5)", "equivalent_wavevectors": 2, "frequency_cm-1": 51, "speed_km_per_s": 6.6, "lifetime_ps": 5.3, "percent_of_heat": 5.9}, {"branch": 2, "at": "q = (0, 1/3, 1/5)", "equivalent_wavevectors": 6, "frequency_cm-1": 45, "speed_km_per_s": 3.6, "lifetime_ps": 5.0, "percent_of_heat": 5.8}, {"branch": 2, "at": "q = (1/3, 0, 0)", "equivalent_wavevectors": 6, "frequency_cm-1": 39, "speed_km_per_s": 3.7, "lifetime_ps": 3.6, "percent_of_heat": 5.8}, {"branch": 2, "at": "q = (1/3, 0, 1/5)", "equivalent_wavevectors": 6, "frequency_cm-1": 46, "speed_km_per_s": 3.2, "lifetime_ps": 4.6, "percent_of_heat": 4.5}, {"branch": 3, "at": "q = (0, 1/3, 1/5)", "equivalent_wavevectors": 6, "frequency_cm-1": 78, "speed_km_per_s": 5.3, "lifetime_ps": 1.7, "percent_of_heat": 4.4}, {"branch": 1, "at": "q = (1/3, 0, 0)", "equivalent_wavevectors": 6, "frequency_cm-1": 29, "speed_km_per_s": 2.9, "lifetime_ps": 4.4, "percent_of_heat": 4.2}, {"branch": 1, "at": "q = (1/3, 0, 1/5)", "equivalent_wavevectors": 6, "frequency_cm-1": 43, "speed_km_per_s": 3.7, "lifetime_ps": 3.0, "percent_of_heat": 3.7}], "heat_capacity_weighted_anharmonic_linewidth_percent_of_frequency": 5.3, "cubic_forces_at_classical_thermal_displacements_percent_of_harmonic": 19, "four_phonon_percent_of_heat_carrying_phonons_scattering": 9, "tunnelling_percent_of_conductivity": 42}, "structure": {"cell": {"a": 12.002, "c": 9.068}, "sites": [["Sr", "18f", 0.0397, 0.4721, 0.306], ["V", "3a", 0, 0, 0], ["V", "3b", 0, 0, 0.5], ["B", "18f", 0.0551, 0.1875, 0.2319], ["O", "18f", 0.0099, 0.2652, 0.1838], ["O", "18f", 0.0276, 0.8796, 0.1383], ["O", "18f", 0.0486, 0.159, 0.3809]], "relaxed_in": "r²SCAN+U (U = 1 eV on V)", "starting_structure": "a guess, made by putting other elements into another crystal's structure, and relaxing or resizing it with learned potentials"}, "ground_state": {"method": "r²SCAN+U", "program": "dft", "energy_above_hull_meV_per_atom": 0, "magnetic_order": "ferromagnetic", "kind_of_order_is_decided_in_this_method": false}, "notes_on_the_results": {"notes": ["Those differ slightly, which adds to the error of any difference between the runs, and can by itself fail a check.", "The conductivity would be 7% higher without four-phonon scattering, and unchanged in the relaxation-time approximation.", "Our own correction for the longest sound waves, which phono3py's mesh samples poorly, gives 12% of the conductivity.", "The grains' walls are taken to scatter every phonon. The conductivity in grains includes 0.62 W/(m K) of tunnelling, which was calculated again with the walls' scattering added to the modes' widths. The values by axis within one grain include tunnelling.", "Tunnelling isn't calculated again for the mean values without four-phonon scattering and with one isotope of each element, but is held at 0.62 W/(m K).", "By the fitted force constants, the lowest optical mode at Γ is 101 cm⁻¹, with 92% of its kinetic energy on Sr; and the lowest mode of the waves that double the cell, at q = (1/2, 0, 1/2), is 68 cm⁻¹, with 68% of its kinetic energy on Sr and 21% on O (11% on O3). A mode can be low because its atoms are heavy, so these shares needn't show which atom is held most loosely.", "At 600 K its phonons are strongly damped. Heat then also shifts their frequencies, which is left out, and can change the value by a third or more.", "The fitted force constants give no imaginary phonon.", "Its harmonic spectrum, by frozen waves, isn't settled, since shifts of the atoms by about 0.003 Å changed the energy or the moments by more than harmonic forces allow. So its stability isn't known, and the same may have spoilt the numbers here.", "The remaining notes are on the crystal's structure and ground state.", "The magnetic order is undecided, since the lowest states are too close to rank with confidence."]}, "run_times": {"this_property": ["Drawing of randomly displaced supercells: 3 s on 4 vCPUs (AMD EPYC).", "r²SCAN+U single point, 51 runs (spin-polarised): from 65 s (96 atoms, 6 k-points) to 28 min (160 atoms, 2×2×2 k-mesh) on 16 vCPUs, summing to 6.6 h.", "r²SCAN+U single point, with its SCF unconverged (160 atoms, 6 k-points, spin-polarised): 34 min on 16 vCPUs (Intel Xeon).", "r²SCAN+U single point (160 atoms, 6 k-points, spin-polarised): 60 min on 32 vCPUs (Intel Xeon).", "PBEsol+U single point (32 atoms, 3×3×3 k-mesh, spin-polarised): 39 s on 4 vCPUs (Intel Xeon).", "PBEsol+U search for the lowest filling of the orbitals (32 atoms, 2×2×2 k-mesh, spin-polarised, light settings): 2.9 min on 4 vCPUs (Intel Xeon).", "PBEsol+U single point (32 atoms, 3×3×3 k-mesh, spin-polarised): 19 s on 4 vCPUs (Intel Xeon).", "PBEsol+U single point (32 atoms, 100 k-points, spin-polarised): 22 s on 16 vCPUs (Intel Xeon).", "PBEsol+U relaxation (32 atoms, 3×3×3 k-mesh, spin-polarised, 6 steps): 11 s on 16 vCPUs (Intel Xeon).", "PBEsol+U single point with band energies, 2 runs (32 atoms, 100 k-points, spin-polarised): 37 s (bands at 38 k-points) and 38 s (bands at 52 k-points) on 16 vCPUs (Intel Xeon).", "PBEsol+U DFPT permittivity and Born charges with their ground state (32 atoms, 54 k-points, further k-points of its own for the field's response, spin-polarised): 3.7 min on 16 vCPUs (Intel Xeon).", "phono3py and FourPhonon, phonon Boltzmann transport with three-phonon scattering and randomly sampled four-phonon processes, after a fit of force constants to given forces (32 atoms, 135 three-phonon q-points): 4.1 min on 16 vCPUs (AMD EPYC).", "Together these used 150 vCPU-hours."]}}